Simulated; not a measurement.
{"formula": "YCuGa5", "space_group": "P4/mmm", "property": "plasma frequency and Fermi velocity", "method": {"name": "r²SCAN", "program": "The DFT code and BoltzTraP2 26.3.1", "known_error": "In our tests on 28 metals, its plasma frequencies missed the measured ones by 13% in the median and were mostly too high, most of all in the magnets Fe and FeSn, at 1.7 and 2.6 times the measured."}, "notes": ["BoltzTraP2 interpolated the bands from 1008 irreducible k-points. The sums over the Fermi surface are at 300 K, without spin–orbit coupling. The plasma frequency is Drude's, unscreened. All electrons are taken to have one mean free path λ, which isn't calculated. Correlations that make electrons heavier are left out."], "structure": {"cell": {"a": 4.307, "c": 6.748}, "sites": [["Y", "1a", 0, 0, 0], ["Cu", "1b", 0, 0, 0.5], ["Ga", "1c", 0.5, 0.5, 0], ["Ga", "4i", 0, 0.5, 0.3044]], "relaxed_in": "r²SCAN", "starting_structure": "a calculated one from the Alexandria database"}, "values": {"plasma_frequency_eV": 6.41, "rms_fermi_velocity_1e5_m_per_s": 8.88, "resistivity_times_mean_free_path_1e-16_ohm_m2": 11.4, "lowest_plasma_frequency_eV": 5.74, "highest_plasma_frequency_eV": 6.72, "resistivity_times_mean_free_path_along_best_axis_1e-16_ohm_m2": 10.8, "resistivity_times_mean_free_path_along_worst_axis_1e-16_ohm_m2": 12.9}, "ground_state": {"method": "r²SCAN", "program": "dft", "energy_above_hull_meV_per_atom": 55, "magnetic_order": "none"}, "notes_on_the_results": {"notes": ["The plasma frequency is 6.72 eV in the ab plane and 5.74 along c, with a root mean square of 6.41. On their own k-mesh, these sums have 0.36 states per eV and atom at the Fermi level.", "The resistivity times λ is 10.8 × 10⁻¹⁶ Ω m² in the ab plane and 12.9 along c, with a harmonic mean of 11.4."]}, "run_times": {"this_property": ["r²SCAN single point with band energies, 2 runs (7 atoms, 384 k-points): 8 s (bands at 72 k-points) and 9 s (bands at 165 k-points) on 4 vCPUs (AMD EPYC).", "r²SCAN single point with band energies, 5 runs (7 atoms, 384 k-points): from 8 s (bands at 390 k-points) to 16 s (bands at 1,008 k-points) on 16 vCPUs (AMD EPYC), summing to 52 s.", "BoltzTraP2, band interpolation and Boltzmann transport, 4 runs (7 atoms, 4 bands): from 10 s (72 irreducible k-points) to 18 s (1,008 irreducible k-points) on 4 vCPUs (AMD EPYC), summing to 54 s.", "Together these used 19 vCPU-minutes."]}}